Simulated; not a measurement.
{"formula": "Mn2Ni3Pt2", "space_group": "C2/m", "property": "plasma frequency and Fermi velocity", "method": {"name": "r²SCAN", "program": "The DFT code and BoltzTraP2 26.3.1", "known_error": "In our tests on 28 metals, its plasma frequencies missed the measured ones by 13% in the median and were mostly too high, most of all in the magnets Fe and FeSn, at 1.7 and 2.6 times the measured."}, "notes": ["BoltzTraP2 interpolated the bands from 6448 irreducible k-points. The sums over the Fermi surface are at 300 K, without spin–orbit coupling. The plasma frequency is Drude's, unscreened. All electrons are taken to have one mean free path λ, which isn't calculated. Correlations that make electrons heavier are left out.", "These are the figures of the magnetic order that is given, and can change much with that order.", "The remaining notes are on the crystal's structure and ground state.", "r²SCAN can give a metal moments that are too large, or that the real one lacks, and can choose the wrong order."], "values": {"plasma_frequency_eV": 2.45, "rms_fermi_velocity_1e5_m_per_s": 2.05, "resistivity_times_mean_free_path_1e-16_ohm_m2": 19.1, "lowest_plasma_frequency_eV": 2.35, "highest_plasma_frequency_eV": 2.56, "resistivity_times_mean_free_path_along_best_axis_1e-16_ohm_m2": 17.0, "resistivity_times_mean_free_path_along_worst_axis_1e-16_ohm_m2": 20.9}, "structure": {"cell": {"a": 8.312, "b": 3.697, "c": 5.936, "beta": 98.2}, "sites": [["Mn", "4i", 0.2921, 0, 0.8493], ["Ni", "2a", 0, 0, 0], ["Ni", "4i", 0.1381, 0, 0.4304], ["Pt", "4i", 0.4232, 0, 0.281]], "relaxed_in": "r²SCAN", "starting_structure": "a calculated one from the Alexandria database"}, "ground_state": {"method": "r²SCAN", "program": "dft", "energy_above_hull_meV_per_atom": 103, "magnetic_order": "antiferromagnetic"}, "notes_on_the_results": {"notes": ["The plasma frequency is 2.56 eV at 10° from [10−1], 2.43 along b and 2.35 at 9° from [101], with a root mean square of 2.45. On their own k-mesh, these sums have 0.70 states per eV and atom at the Fermi level.", "The resistivity times λ is 17.0 × 10⁻¹⁶ Ω m² at 12° from [10−1], 19.9 along b and 20.9 at 7° from [101], with a harmonic mean of 19.1."]}, "run_times": {"this_property": ["r²SCAN single point with band energies, 33 runs (14 atoms, 648 k-points, spin-polarised): from 39 s (bands at 315 k-points) to 84 s (bands at 320 k-points) on 16 vCPUs, summing to 34 min.", "BoltzTraP2, band interpolation and Boltzmann transport, 4 runs (14 atoms, 18 bands): from 5 s (126 irreducible k-points) to 38 s (2,358 irreducible k-points) on 4 vCPUs (AMD EPYC), summing to 56 s.", "BoltzTraP2, band interpolation and Boltzmann transport (14 atoms, 18 bands, 6,448 irreducible k-points): 1.9 min on 32 vCPUs (Intel Xeon).", "Together these used 10 vCPU-hours."]}}